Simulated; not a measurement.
{"property": "core-level binding energies and their shifts (XPS)", "surface": "Si(100)-(2×1), with one F on each dimer atom", "species": "Si(OEt)4 (tetraethoxysilane), after a reaction on the surface. It is split into C6H15FO3Si (with F from the slab, with no bond to the surface) and C2H5O (bonded to the surface's Si). Within the adsorbate 1 Si–O bond opened. Within the slab 1 Si–F bond opened.", "structure_from": "r²SCAN+rVV10 in our DFT code relaxed it, after a search with a learned potential. That search was for the whole adsorbate and met this product on the way, so other products may lie lower, and the barrier to it wasn't calculated. In that functional it lies at -1.10 eV from the clean slab and the free adsorbate.", "series": ["Core levels of the products of the adsorption of the compounds SiX4 on Si(100)-(2×1), with one F on each dimer atom, changing the ligands", "Core levels of the products of the adsorption of Si(OEt)4 on Si(100), changing how the surface is ended"], "slab": "The slab was cut from the bulk crystal, with 7 atomic layers and an H-capped back. The lowest 2 layers and their H are held. Here its cell has 57 Si, 36 H, 8 F, 8 C and 4 O in all, on 1.18 nm², which makes 0.85 of the added species per nm².", "definition": "A binding energy is the energy that takes one electron out of that atom's core shell, with the other electrons relaxed and the nuclei held, as in the main line of an X-ray photoelectron spectrum (XPS). It counts from the clean face's vacuum level, with the substrate's own lines held where they are on the clean face, as spectra are aligned in practice. A measured spectrum counts from the sample's Fermi level, and so lies several eV lower, so it's the distances between the lines here, the substrate's included, that compare with one. A shift is this line less the other, so that a positive one is a higher binding energy. Its initial-state part is the change in the depth of the shell's Kohn–Sham level without a hole, and its final-state part is the rest, which is negative where the hole is better screened. Satellites, multiplets and vibrations are left out.", "method": "Plane-wave PAW DFT in VASP 6.6.1, in r²SCAN, HSE06 and PBEsol, all on that one structure, with a cutoff of 450 eV, real-space projectors, Gaussian smearing of 0.05 eV, a shifted 2×2 mesh, and the Coulomb kernel cut off across the vacuum. The PAW files are Si_GW, H, F, C and O. Each energy is the difference of two self-consistent total energies, with and without the hole (ΔSCF). The hole is spherical and has no spin, and the rest of the core is frozen. The runs have no spin. The electron leaves the slab. Our own classical correction turns the thin slab, with a hole in every cell, into a thick solid with one hole. It treats the hole as a charge in a layered dielectric (after Komsa and Pasquarello, Phys. Rev. Lett. 110, 095505, 2013), whose permittivity is the slab's own answer to a field in r²SCAN. With a hole the bands' fillings are held, with few or no empty bands, so VASP's warnings of too few bands and of their order are expected. The energy is minimised until a step gains under 3 meV, or for at most 16 steps (twice, if those still gain over 30), in PBEsol from the ground state's orbitals, and then in each other functional from the last one's. That aims at the state which grows out of the ground state, though where the hole pulls an empty level down, electrons can drift into it. HSE06 took one point of that mesh, plus r²SCAN's change from there to the whole mesh. Charges are Bader's, from critic2, and count the hole's own. They're only a rough guide to a shift, since a hole makes its atom's basin swell, and the border between two atoms of one element moves easily. So a species' gain of Bader electrons overstates what the hole draws from the slab, most of all where its atom is bonded to the surface. A bond here is a distance within about 0.4 Å of the sum of two covalent radii. For H that is 0.3 Å, so a line's fragment may be named without an H that bridges to the surface.", "scale": "The calculation gives only differences, so each functional is made to match one measured line of each element, which no shift depends on: Si 2p3/2 at 107.1 eV in SiH4 gas (our estimate from the 107.3 eV that Ozaki et al., 2016 give for Si 2p, which we take for the doublet's centre); O 1s at 539.9 eV in H2O gas (as given by Ozaki et al., 2016); C 1s at 290.84 eV in CH4 gas (as given by Wang and Chong, 2025); F 1s at 694.31 eV in HF gas (as given by Beach, 1985).", "known_errors": "Our lab check was on bare and ended faces of Si, Ge, diamond and SiC, small organic molecules on Si and Ge, and bare III–V faces. r²SCAN missed 31 measured shifts between two lines of one element in one sample by 0.12 eV on average, or 25% of their mean size (HSE06 by 0.12 eV and PBEsol by 0.14 eV), and by 0.6 at most, and had the right sign in 24 of the 25 of 0.2 eV or more. It missed 6 distances between lines of unlike elements by 0.17 eV on average, or 0.06% (HSE06 by 0.16 eV and PBEsol by 0.24 eV), and by 0.3 at most. In a change of those from one species or surface to another it missed by 0.23 eV, or 25% of the changes' mean size. That met our own marks. It had no case like this one, with such a species on this sort of substrate, so these values' errors may be larger. On the molecules by which we chose the PAW files, r²SCAN's shifts differed on average from those of all-electron PySCF, whose whole core relaxes, by 0.18 eV for Si (7%; 6 molecules; 0.11 eV in the final-state part alone), 0.03 eV for O (2%; 8 molecules; 0.05 eV in the final-state part alone), 0.05 eV for C (1%; 10 molecules; 0.03 eV in the final-state part alone) and 0.03 eV for F (3%; 8 molecules; 0.01 eV in the final-state part alone). In tests on a few insulators and semiconductors, a line moved by 0.03 eV on average and 0.16 at most with the holes twice as far apart, at the same coverage (21 holes, in PBEsol); by 0.03 eV on average and 0.10 at most with a thicker slab (9 holes, in PBEsol); by 0.01 eV on average and 0.08 at most with a finer k-mesh (15 holes, in PBEsol); by 0.03 eV on average and 0.13 at most with a cutoff of 600 eV and exact projectors (9 holes, in r²SCAN). No shift of a surface species from a free molecule was checked against measurements, and such a one also has the error of the face's vacuum level. The lines are for this coverage, and include the field of the species in the other cells. In three PBEsol tests outside metals, a quarter of the coverage moved a line by 0.14 to 0.37 eV, or 14 to 27% of the species' change to the vacuum level. A line also depends on its structure: bonds 0.02 Å shorter moved one molecule's Hf 4f by 0.22 eV.", "substrate": {"about": "Its own lines are of a hole on one atom near the clean slab's middle, which is only 6 Å under its outermost atoms, moved by their initial-state shifts to the mean of that element's atoms there.", "binding_energy_eV": {"Si 2p3/2": {"r²SCAN": 105.54, "HSE06": 105.72, "PBEsol": 105.63}}, "standard_deviation_of_those_atoms'_levels_in_r²SCAN_eV": {"Si": 0.11}, "electronic_permittivity_in_the_slab's_middle_in_r²SCAN": 11.4, "change_of_the_vacuum_level_from_the_clean_face's_in_r²SCAN_eV": -0.76}, "lines": [{"line": "Si 2p3/2", "atom": "Si1", "which_is": "Si in C6H15O3Si, bonded to 3 O, and to F of the surface", "atoms_like_it_with_itself": 1, "bond_lengths_ang": {"O": [1.61, 1.61, 1.61], "surface F": [1.61]}, "height_over_the_clean_face's_outermost_heavy_atom_ang": 1.8, "binding_energy_eV": {"r²SCAN": 108.12, "HSE06": 108.18, "PBEsol": 107.88}, "shifts": [{"from": "the substrate's own line", "eV": {"r²SCAN": 2.58, "HSE06": 2.46, "PBEsol": 2.25}, "initial-state_part_in_r²SCAN_eV": 0.06, "final-state_part_in_r²SCAN_eV": 2.52}, {"from": "free Si(OEt)4's Si bonded to 4 O", "eV": {"r²SCAN": 0.62, "HSE06": 0.63, "PBEsol": 0.52}, "initial-state_part_in_r²SCAN_eV": 1.5, "final-state_part_in_r²SCAN_eV": -0.88}], "in_r²SCAN": {"bader_charge_without_and_with_the_hole_e": [3.22, 3.47], "species'_gain_of_bader_electrons_with_the_hole": 0.19, "correction_for_the_hole's_images_already_included_eV": 3.22}}, {"line": "O 1s", "atom": "O2", "which_is": "O in C2H5O, bonded to C, and to Si of the surface", "atoms_like_it_with_itself": 1, "bond_lengths_ang": {"C": [1.44], "surface Si": [1.62]}, "height_over_the_clean_face's_outermost_heavy_atom_ang": 0.0, "binding_energy_eV": {"r²SCAN": 537.3, "HSE06": 537.3, "PBEsol": 537.36}, "shifts": [{"from": "free Si(OEt)4's O bonded to C and Si", "eV": {"r²SCAN": -0.26, "HSE06": -0.24, "PBEsol": -0.31}, "initial-state_part_in_r²SCAN_eV": 1.81, "final-state_part_in_r²SCAN_eV": -2.07}], "in_r²SCAN": {"bader_charge_without_and_with_the_hole_e": [-1.39, -0.82], "species'_gain_of_bader_electrons_with_the_hole": 0.21, "correction_for_the_hole's_images_already_included_eV": 2.82}}, {"line": "C 1s", "atom": "C3", "which_is": "C in C2H5O, bonded to 2 H, O and C", "atoms_like_it_with_itself": 1, "bond_lengths_ang": {"H": [1.09, 1.1], "O": [1.44], "C": [1.51]}, "height_over_the_clean_face's_outermost_heavy_atom_ang": 1.0, "binding_energy_eV": {"r²SCAN": 291.77, "HSE06": 291.83, "PBEsol": 291.69}, "shifts": [{"from": "free Si(OEt)4's C bonded to 2 H, O and C", "eV": {"r²SCAN": -0.23, "HSE06": -0.21, "PBEsol": -0.3}, "initial-state_part_in_r²SCAN_eV": 1.32, "final-state_part_in_r²SCAN_eV": -1.55}], "in_r²SCAN": {"bader_charge_without_and_with_the_hole_e": [0.48, -0.59], "species'_gain_of_bader_electrons_with_the_hole": 0.16, "correction_for_the_hole's_images_already_included_eV": 2.97}}, {"line": "O 1s", "atom": "O4", "which_is": "O in C6H15O3Si, bonded to C and Si", "atoms_like_it_with_itself": 3, "bond_lengths_ang": {"C": [1.43], "Si": [1.61]}, "height_over_the_clean_face's_outermost_heavy_atom_ang": 2.4, "binding_energy_eV": {"r²SCAN": 537.64, "HSE06": 537.63, "PBEsol": 537.69}, "shifts": [{"from": "free Si(OEt)4's O bonded to C and Si", "eV": {"r²SCAN": 0.08, "HSE06": 0.08, "PBEsol": 0.03}, "initial-state_part_in_r²SCAN_eV": 1.0, "final-state_part_in_r²SCAN_eV": -0.92}], "in_r²SCAN": {"bader_charge_without_and_with_the_hole_e": [-1.39, -0.77], "species'_gain_of_bader_electrons_with_the_hole": 0.1, "range_of_the_like_atoms'_initial-state_shifts_from_this_one_eV": [-0.01, 0.11], "correction_for_the_hole's_images_already_included_eV": 3.29}}, {"line": "C 1s", "atom": "C5", "which_is": "C in C2H5O, bonded to 3 H and C", "atoms_like_it_with_itself": 1, "bond_lengths_ang": {"H": [1.09, 1.09, 1.09], "C": [1.51]}, "height_over_the_clean_face's_outermost_heavy_atom_ang": 1.2, "binding_energy_eV": {"r²SCAN": 290.08, "HSE06": 290.09, "PBEsol": 290.03}, "shifts": [{"from": "free Si(OEt)4's C bonded to 3 H and C", "eV": {"r²SCAN": -0.35, "HSE06": -0.35, "PBEsol": -0.41}, "initial-state_part_in_r²SCAN_eV": 1.03, "final-state_part_in_r²SCAN_eV": -1.38}], "in_r²SCAN": {"bader_charge_without_and_with_the_hole_e": [0.13, -1.08], "species'_gain_of_bader_electrons_with_the_hole": 0.11, "correction_for_the_hole's_images_already_included_eV": 3.02}}, {"line": "C 1s", "atom": "C6", "which_is": "C in C6H15O3Si, bonded to 2 H, O and C", "atoms_like_it_with_itself": 3, "bond_lengths_ang": {"H": [1.09, 1.09], "O": [1.43], "C": [1.51]}, "height_over_the_clean_face's_outermost_heavy_atom_ang": 2.8, "binding_energy_eV": {"r²SCAN": 292.07, "HSE06": 292.1, "PBEsol": 292.0}, "shifts": [{"from": "free Si(OEt)4's C bonded to 2 H, O and C", "eV": {"r²SCAN": 0.07, "HSE06": 0.06, "PBEsol": 0.01}, "initial-state_part_in_r²SCAN_eV": 1.04, "final-state_part_in_r²SCAN_eV": -0.97}], "in_r²SCAN": {"bader_charge_without_and_with_the_hole_e": [0.52, -0.55], "species'_gain_of_bader_electrons_with_the_hole": 0.09, "range_of_the_like_atoms'_initial-state_shifts_from_this_one_eV": [-0.08, 0.05], "correction_for_the_hole's_images_already_included_eV": 3.35}}, {"line": "C 1s", "atom": "C7", "which_is": "C in C6H15O3Si, bonded to 3 H and C", "atoms_like_it_with_itself": 3, "bond_lengths_ang": {"H": [1.09, 1.09, 1.09], "C": [1.51]}, "height_over_the_clean_face's_outermost_heavy_atom_ang": 2.3, "binding_energy_eV": {"r²SCAN": 290.26, "HSE06": 290.27, "PBEsol": 290.23}, "shifts": [{"from": "free Si(OEt)4's C bonded to 3 H and C", "eV": {"r²SCAN": -0.17, "HSE06": -0.17, "PBEsol": -0.21}, "initial-state_part_in_r²SCAN_eV": 0.81, "final-state_part_in_r²SCAN_eV": -0.98}], "in_r²SCAN": {"bader_charge_without_and_with_the_hole_e": [0.03, -1.1], "species'_gain_of_bader_electrons_with_the_hole": 0.06, "range_of_the_like_atoms'_initial-state_shifts_from_this_one_eV": [-0.03, 0.12], "correction_for_the_hole's_images_already_included_eV": 3.3}}, {"line": "Si 2p3/2", "atom": "Si8", "which_is": "surface Si bonded to 3 Si, and to O of the species", "atoms_like_it_with_itself": 1, "bond_lengths_ang": {"Si": [2.35, 2.37, 2.43], "species O": [1.62]}, "height_over_the_clean_face's_outermost_heavy_atom_ang": -1.5, "binding_energy_eV": {"r²SCAN": 106.18, "HSE06": 106.36, "PBEsol": 106.19}, "shifts": [{"from": "the substrate's own line", "eV": {"r²SCAN": 0.64, "HSE06": 0.64, "PBEsol": 0.56}, "initial-state_part_in_r²SCAN_eV": 0.24, "final-state_part_in_r²SCAN_eV": 0.4}], "in_r²SCAN": {"bader_charge_without_and_with_the_hole_e": [1.04, -0.15], "correction_for_the_hole's_images_already_included_eV": 2.58}}, {"line": "F 1s", "atom": "F9", "which_is": "surface F bonded to Si of the species", "atoms_like_it_with_itself": 1, "bond_lengths_ang": {"species Si": [1.61]}, "height_over_the_clean_face's_outermost_heavy_atom_ang": 0.2, "binding_energy_eV": {"r²SCAN": 691.68, "HSE06": 691.63, "PBEsol": 691.55}, "in_r²SCAN": {"bader_charge_without_and_with_the_hole_e": [-0.86, -0.04], "correction_for_the_hole's_images_already_included_eV": 3.01}}], "agreement_of_the_functionals": {"shifts_whose_sign_they_agree_on": 7, "shifts_whose_sign_they_disagree_on": 0, "other_shifts_within_0.1_eV_of_zero_in_one_or_more": 2, "their_mean_span": "0.10 eV, or 18% of the shifts' mean size"}, "clean_face's_top_atoms'_binding_energies_in_r²SCAN_eV": ["F bonded to Si, 0.0 Å deep: 691.65", "Si bonded to F and 3 Si, 1.5 Å deep: 106.64", "Si bonded to 4 Si, 2.7 Å deep: 105.44"], "structure": {"about": "In Å, with z along the outward normal. The atoms with lines are numbered, and the rest of the species and the slab's nearest atoms follow.", "cell_ang": [[10.872, 0.0, 0.0], [0.0, 10.872, 0.0], [0.0, 0.0, 25.0]], "atoms": ["Si1 0.00 0.00 0.00", "O2 0.33 3.17 -1.71", "C3 1.07 3.90 -0.72", "O4 1.46 -0.18 0.65", "C5 2.46 3.33 -0.60", "C6 -1.83 1.72 1.05", "C7 -2.37 -3.14 0.59", "Si8 -0.01 3.66 -3.22", "F9 0.17 0.04 -1.60", "C 2.01 -2.45 1.35", "C 2.38 -1.26 0.48", "H 1.98 -2.16 2.40", "H 2.76 -3.23 1.22", "H 1.04 -2.85 1.06", "H 2.42 -1.55 -0.57", "H 3.36 -0.87 0.75", "C -2.09 -1.87 -0.18", "O -0.96 -1.23 0.41", "H -3.25 -3.64 0.18", "H -1.53 -3.82 0.53", "H -2.56 -2.90 1.64", "H -1.87 -2.09 -1.23", "H -2.95 -1.20 -0.15", "C -2.34 3.03 0.50", "O -0.54 1.43 0.52", "H -1.69 3.86 0.80", "H -2.37 3.00 -0.59", "H -3.35 3.23 0.86", "H -1.75 1.76 2.14", "H -2.53 0.91 0.81", "H 3.00 3.38 -1.55", "H 3.04 3.89 0.14", "H 2.42 2.28 -0.29", "H 0.53 3.78 0.21", "H 1.10 4.97 -0.98", "Si -0.94 1.89 -4.44", "Si 1.78 4.59 -4.46", "F 0.59 8.23 -1.71", "Si -1.72 5.39 -3.27", "F -2.53 0.64 -1.72", "F 3.15 6.10 -1.78", "F 3.41 11.30 -1.75", "F -2.12 5.78 -1.76", "F -4.90 3.08 -1.78", "F 5.79 8.75 -1.76", "Si 2.72 6.41 -3.30", "Si 0.98 8.07 -3.27", "Si 3.71 10.86 -3.26", "Si -2.78 1.00 -3.27", "Si 1.87 9.93 -4.40", "Si -4.49 2.71 -3.29", "Si -2.24 3.18 -5.93", "Si 0.48 5.90 -5.93"]}, "run_times": ["the ground state of a slab in VASP, in PBEsol and then r²SCAN, with its answer to a field (113 atoms): 705 s on 16 vCPUs (AMD EPYC).", "the ground state of a slab in VASP, in PBEsol and then r²SCAN and then HSE06 (113 atoms): 999 s on 16 vCPUs (AMD EPYC).", "a core hole of a slab in VASP, in PBEsol and then r²SCAN, 9 runs (113 atoms): 239 to 468 s each on 16 vCPUs (AMD EPYC, Intel Xeon).", "a core hole of a slab in VASP, in PBEsol and then r²SCAN and then HSE06, 9 runs (113 atoms): 369 to 605 s each on 16 vCPUs (AMD EPYC, Intel Xeon)."]}